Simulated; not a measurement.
{"formula": "CdGaSbTe", "space_group": "R3m", "property": "band gap's change with temperature", "method": {"name": "the non-adiabatic theory of Allen, Heine and Cardona, with r²SCAN's electrons and harmonic phonons from displaced atoms in a supercell, and a learned potential's thermal expansion", "program": "VASP 6.6.1, with our DFT code for the Born charges, the electronic permittivity and the expansion's effect on the gap; UPET 0.3.1 for the learned potentials; phonopy 4.13.0 to test the phonons; and our own scripts for the force constants, the longest polar waves, Fröhlich's estimate and the expansion", "known_error": "In our tests on tetrahedral group IV, III–V and II–VI semiconductors, 12 slopes near 300 K were typically 12% off measurement, mostly too gentle, and 15 zero-point shifts 40% off (most against the values in Miglio et al., arXiv:2011.12765), mostly too large in size, but other crystals may err far more: in LiH the method missed nearly all of the gap's measured fall from 0 to 300 K."}, "notes": ["Each shift, and each change of the cell, is from the static crystal, whose atoms are at rest. A band edge's shift is positive upward in energy. The edges' wave vectors are the ground state's, and a real or warm crystal may order its valleys otherwise. Excitons, spin–orbit coupling and the phonons' anharmonicity are left out.", "The thermal expansion is by the quasi-harmonic approximation to first order, in the learned potential PET-OMAD, on a structure that the potential relaxed and DFT didn't. Its strains are put on the cell that is given, and DFT gives their effect on the gap.", "Such potentials' expansions are typically 10 to 20% off measurement, and sometimes far more, and they often err on which axis expands more.", "The phonons were calculated in one supercell, of 108 atoms and with one wave vector for its electrons, and interpolated to a mesh of 26×26×26, with a correction for longer polar waves.", "With Sb and Te, spin–orbit coupling can change an edge and its shift.", "The vibrations are calculated without rVV10, in the cell that was relaxed with it.", "Fröhlich's binding, αħω, is what the field of the polar phonons alone would give a carrier at its band edge, and is only for comparison. Its mass is the square of the mean of √m over directions and over the edge's bands, a polar phonon's energy from the edge.", "The gap at 300 K is the ground state's gap without spin–orbit coupling plus the shift, so it has that gap's error.", "The remaining notes are on the crystal's structure and ground state.", "The ground state's two gaps alone don't show whether spin–orbit coupling has inverted the bands.", "Without spin–orbit coupling, a narrow gap in r²SCAN+rVV10 of a compound of Sb, Te, Hg or Tl can be too wide as well as too narrow.", "With spin–orbit coupling a gap in r²SCAN+rVV10 is usually too narrow, unless the bands are inverted, so it needn't be nearer the real one than the gap without."], "caution": "Some of these results are doubtful; see the notes after them.", "values": {"slope_at_300_K_meV_per_K": -0.23, "zero_point_shift_meV": -34, "shift_at_300_K_meV": -81, "change_from_0_to_300_K_meV": -47, "band_gap_at_300_K_in_r²SCAN+rVV10_eV": 0.24, "by_vibrations_at_a_fixed_lattice": {"slope_at_300_K_meV_per_K": -0.17, "zero_point_shift_meV": -20, "shift_at_300_K_meV": -60}, "by_thermal_expansion": {"slope_at_300_K_meV_per_K": -0.06, "zero_point_shift_meV": -14, "shift_at_300_K_meV": -21}, "valence_edge_at_a_fixed_lattice": {"at": "Γ", "slope_at_300_K_meV_per_K": 0.12, "zero_point_shift_meV": 15, "shift_at_300_K_meV": 43}, "conduction_edge_at_a_fixed_lattice": {"at": "Γ", "slope_at_300_K_meV_per_K": -0.05, "zero_point_shift_meV": -6, "shift_at_300_K_meV": -17}, "frohlich_coupling": {"hole": 0.18, "electron": 0.059}, "frohlich_binding_meV": {"hole": 4, "electron": 1}, "frohlich_mass_m_e": {"hole": 0.28, "electron": 0.032}, "mean_electronic_permittivity": 12.2, "mean_static_permittivity": 14.5, "mean_polar_phonon_meV": 23, "mean_phonon_meV": 15, "rms_displacement_along_one_axis_pm": {"Ga": {"0 K": 4.7, "300 K": 11.8}, "Cd": {"0 K": 4.8, "300 K": 14.9}, "Sb": {"0 K": 4.0, "300 K": 11.0}, "Te": {"0 K": 4.2, "300 K": 12.8}}, "volume_change_in_a_learned_potential_percent": {"0 K": 0.31, "300 K": 0.54}, "axes_change_at_300_K_in_a_learned_potential_percent": {"a": 0.08, "c": 0.37}}, "structure": {"cell": {"a": 4.419, "c": 22.231}, "sites": [["Cd", "3a", 0, 0, 0], ["Ga", "3a", 0, 0, 0.4945], ["Sb", "3a", 0, 0, 0.1249], ["Te", "3a", 0, 0, 0.6143]], "relaxed_in": "r²SCAN+rVV10", "starting_structure": "a calculated one, made by putting other elements into a structure from the Materials Project or the Crystallography Open Database and relaxing it with the learned potential PET-OMat"}, "ground_state": {"method": "r²SCAN+rVV10", "program": "our DFT code", "energy_above_hull_meV_per_atom": 42, "band_gap_eV": 0.33, "band_gap_with_spin_orbit_eV": 0.09, "magnetic_order": "none"}, "notes_on_the_results": {"notes": ["A second learned potential, PET-MAD, gives its own expansion, likewise of a structure that it relaxed, which moves the gap by −15 meV at 0 K and −32 meV at 300 K, with a slope of −0.091 meV/K.", "Halving that mesh moves the shifts at 0 and 300 K by 3 and 2 meV, and the slope by 0.00 meV/K.", "The gap is narrower than any on which the supercell's one wave vector has been tested, so that may screen the vibrations wrongly.", "In VASP's runs for the vibrations, the gap between the wave vectors of the ground state's edges is 0.33 eV before any shift."]}, "run_times": {"this_property": ["Our DFT code, r²SCAN single point (4 atoms, 338 k-points): 9 s on 4 vCPUs (AMD EPYC).", "Our DFT code, r²SCAN DFPT permittivity and Born charges with their ground state (4 atoms, 338 k-points, further k-points of its own for the field's response): 3.6 min on 4 vCPUs (Intel Xeon 6975P-C).", "The learned potential PET-OMAD, relaxation, and quasi-harmonic phonons in supercells (4-atom unit cell): 51 s on 4 vCPUs (AMD EPYC).", "Our DFT code, r²SCAN+rVV10 single point, 7 runs (4 atoms, 338 k-points): 9 to 11 s each on 4 vCPUs (AMD EPYC), summing to 67 s.", "Our DFT code, r²SCAN+rVV10 single point with band energies, 7 runs (4 atoms, 196 k-points, bands at 39 k-points): 12 to 14 s each on 4 vCPUs (AMD EPYC), summing to 90 s.", "The learned potential PET-MAD, relaxation, and quasi-harmonic phonons in supercells (4-atom unit cell): 76 s on 4 vCPUs (AMD EPYC)."]}}